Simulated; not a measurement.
{"formula": "LiCoO2", "space_group": "R-3m", "property": "the optical frequencies, with the atoms that move in each", "method": {"name": "lattice dynamics at Γ, starting from the crystal as relaxed in optB86b-vdW", "program": "VASP 6.6.1", "run_in": "optB86b-vdW", "as_run": ["VASP calculated the vibrations at Γ from displacements in optB86b-vdW, for the relaxed crystal."], "in_general": "The harmonic frequencies at the zone centre of the primitive cell are calculated in the ground state's own method and magnetic order, for a metal or an insulator. They leave out the longitudinal shift, anharmonicity and the rest of the zone, so they can't show that a crystal is stable. Against 15 or more crystals' measurements, r²SCAN's and HSE06's highest frequency was typically 2 or 3% off, more if soft. Our DFT code gives the force constants, or VASP the forces on displaced atoms, from which our own scripts take them. The scripts impose the crystal's symmetry and the acoustic sum rule, and find the modes."}, "notes": ["VASP calculated the vibrations at Γ from displacements in optB86b-vdW, for the relaxed crystal."], "structure": {"cell": {"a": 2.833, "c": 13.857}, "sites": [["Li", "3a", 0, 0, 0], ["Co", "3b", 0, 0, 0.5], ["O", "6c", 0, 0, 0.2397]], "relaxed_in": "optB86b-vdW", "starting_structure": "a measured one from the Crystallography Open Database"}, "values": {"lowest_optical_vibration_at_Γ_in_cm⁻¹": 250, "highest_vibration_at_Γ_without_the_longitudinal_shift_in_cm⁻¹": 580}, "notes_on_the_results": {"notes": ["Optical vibrations at Γ in cm⁻¹, each with the element that has the largest share of its kinetic energy: 250 (×2, 93% Li), 397 (85% Li), 462 (×2, 100% O), 528 (×2, 66% O), 533 (53% O), 580 (100% O). In a polar crystal these are the transverse frequencies.", "Each element's frequency in cm⁻¹, if one of its atoms moved in every primitive cell, all in step, with the other atoms held, as a root mean square over sites and directions: Li 302, Co 321 and O 466. That leaves out the forces between an atom and its own copies, the nearest 2.8 Å away, so an atom that moved alone could be far faster. The root mean square of all the frequencies at Γ, with the three acoustic ones as zero, is 397 cm⁻¹."]}, "run_times": {"this_calculation": ["VASP, optB86b-vdW forces in one displaced cell for Γ phonons, 6 runs (4 atoms, 864 k-points): 31 to 60 s each on 16 vCPUs, summing to 5.1 min."]}}